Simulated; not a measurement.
{"property": "migration barrier of a dopant or an impurity", "host": "CdTe", "host_structure": "zinc-blende", "guest": "Li", "defect": "interstitial Li", "charge": 1, "unpaired_electrons": 0, "choice_of_charge": "Only this charge was tried. It needn't be the stable one at a given Fermi level.", "definition": "The highest point of the lowest path that was found on which the guest can travel without end in at least one direction, counted from the defect's lowest form (a form is a relaxed local minimum), at a fixed charge and spin. As for diffusion in equilibrium, the path needn't pass through that form, though a guest that starts there has to get out of it first. The guest may take a host atom's site while that atom stays beside it (within 3.3 Å for the lowest form, unless the path has a lower one, and about 4.7 Å on the way, or 0.3 Å more in the larger cell). It leaves out the energy to form the defect, and any trapping at others.", "method": "Plane-wave PAW DFT in our DFT code, on the host's r²SCAN lattice, with the supercell fixed and all atoms free. Forms were relaxed from many starts and joined by climbing-image elastic bands, in r²SCAN at 420 eV, in 64 sites with 2×2×2 k-points. The search then went on from its low forms and hops in 128 sites with one mean-value k-point. In all it took 44 relaxations and 10 bands in r²SCAN. r²SCAN's barrier is from single points on the deciding structures, at 520 eV with 2×2×2 k-points. HSE06's adds to each of those the change from r²SCAN to HSE06 in the 64-site cell, where both relaxed the forms and the bands. HSE06 had no search of its own. The barrier has no spin polarisation. Single points at 420 eV, with the searches' k-points, then tested the lowest form and the highest saddle against r²SCAN's triplet and, if that lay under 2.5 eV above, against a start with opposite spins. Warnings about magnetism can come from those. A charged cell has a uniform background, and no correction, which would nearly cancel in a barrier. There is no zero-point, thermal, spin–orbit or added dispersion term.", "known_errors": "Against measured barriers of interstitials, r²SCAN missed 13 in covalent semiconductors, mostly silicon, by 0.11 eV on average (at worst 0.75 too low); 5 of H, Li and He in TiO₂, SnO₂ and In₂O₃ by 0.42 eV on average (at worst 1.15 too low); and 10 loosely measured ones, most in nitrides, by 0.43 eV on average (at worst 1.15 too low). HSE06 did about as well. None was of a halogen or in HfO₂, ZrO₂ or Al₂O₃, and a measured barrier can include trapping or be along a harder direction. The search can miss a lower form or path. A second one, with other random starts and twice the effort, moved 3 of 97 barriers by over 0.1 eV. VASP, on the same structures, came within 0.02 eV of 18 r²SCAN barriers of closed-shell defects in hosts with a gap, on average, and 0.11 at worst.", "migration_barrier_eV": {"r2SCAN": 0.3, "HSE06": 0.3}, "r2SCAN_barrier_is_for_travel": "in all three dimensions", "directions": {"about": "These are r²SCAN's as relaxed, and those by extent count from form A. Directions and planes are in the conventional cell, and stand for their equivalents, which together may span more dimensions than one path does. All but the lowest had a lighter search, and so are upper bounds.", "r2SCAN_barriers_by_extent_of_travel_eV": {"in all three dimensions": 0.3}}, "path": {"about": "Structures and energies here are r²SCAN's as relaxed, before the final single points, and energies count from form A. A letter stands for all of a form's copies by symmetry, and a hop may be taken either way. Up to five of the lowest forms are listed, with those on the path. Other atoms than those named may lie well off their sites.", "forms": {"A": {"r2SCAN_energy_eV": 0.0, "is": "Li between the sites. Nearest to the guest are 4 Te at 2.83 to 2.84 Å and 6 Cd at 3.35 to 3.38 Å."}, "B": {"r2SCAN_energy_eV": 0.22, "is": "Li between the sites. Nearest to the guest are 4 Cd at 3.02 to 3.04 Å and 6 Te at 3.21 to 3.23 Å."}}, "hops": [{"hop": 1, "between": ["A", "B"], "largest_moves": "Li by 2.9 Å", "r2SCAN_energies_along_it_eV": [0.0, 0.1, 0.24, 0.3, 0.27, 0.25, 0.22], "is_the_highest": true}], "a_sequence_of_hops_that_repeats": [1, 1], "at_the_highest_saddle": "Nearest to the guest are 3 Te at 2.74 to 2.75 Å and 3 Cd at 2.91 Å."}, "r2SCAN_as_relaxed_by_sites_in_the_supercell_eV": {"64": 0.3, "128": 0.3, "64, for the larger cell's form and saddle": 0.3}, "structures": {"about": "The cells are the host's r²SCAN ones. The atoms are those within 4.5 Å of the guest, in Å from it, as r²SCAN relaxed them. The saddle needn't lie beside the lowest form.", "space_group": "F-43m (216)", "conventional_cell_ang": [[6.557, 0.0, 0.0], [0.0, 6.557, 0.0], [0.0, 0.0, 6.557]], "supercell_ang": [[0.0, 13.115, 13.115], [13.115, 0.0, 13.115], [13.115, 13.115, 0.0]], "lowest_form": ["Li 0.00 0.00 0.00", "Te 1.62 -1.63 -1.64", "Te 1.62 1.64 1.64", "Te -1.64 -1.64 1.63", "Te -1.66 1.63 -1.63", "Cd 3.35 0.00 0.00", "Cd -0.01 3.36 0.00", "Cd -0.01 0.00 3.36", "Cd -0.02 0.01 -3.37", "Cd 0.00 -3.37 -0.02", "Cd -3.38 -0.02 0.01"], "highest_saddle": ["Li 0.00 0.00 0.00", "Te 0.71 0.72 2.55", "Te 0.71 -2.55 -0.72", "Te -2.55 0.72 -0.72", "Cd -1.02 2.53 1.02", "Cd -1.02 -1.02 -2.53", "Cd 2.53 -1.02 1.02", "Cd 2.34 2.34 -2.34", "Te 3.98 0.70 -0.70", "Te 0.69 3.99 -0.70", "Te 0.69 0.70 -3.99", "Cd -0.94 -4.21 0.94", "Cd -0.94 -0.94 4.21", "Cd -4.22 -0.94 0.94", "Te -2.57 -2.57 2.57"]}, "warnings_in_any_run_including_those_set_aside": {"cutoff_below_recommended": "The cutoff of 420 eV is below the recommended 500 eV.", "neb_end_point": "The last end point is roughly 0.004 eV above its minimum, with a residual force of 0.0246 eV/Å, so the barrier from this end point is underestimated.", "lost_moment": "An atom or the cell lost its initial magnetic moment."}, "run_times": ["a first look at one charge, with several r²SCAN relaxations side by side, in our DFT code (65 atoms): 1,249 s on 16 vCPUs (AMD EPYC).", "a stretch of the search, which is many r²SCAN relaxations and elastic bands, in our DFT code, 3 runs (65 to 129 atoms): 1,181 to 6,353 s each on 16 vCPUs (AMD EPYC).", "r²SCAN single point, in our DFT code, 2 runs (65 atoms): 115 to 145 s each on 16 vCPUs (AMD EPYC).", "r²SCAN single point, at the higher cutoff and on the finer mesh, in our DFT code, 2 runs (129 atoms): 345 to 422 s each on 16 vCPUs (AMD EPYC).", "relaxations in r²SCAN and then in HSE06, in our DFT code (65 atoms): 752 s on 16 vCPUs (AMD EPYC).", "elastic bands in r²SCAN and then in HSE06, with their ends' relaxations, in our DFT code (65 atoms): 900 s on 32 vCPUs (AMD EPYC).", "HSE06 single point, in our DFT code (65 atoms): 683 s on 16 vCPUs (AMD EPYC).", "r²SCAN single points that test a closed shell against spin-polarised states, in our DFT code (129 atoms): 803 s on 16 vCPUs (AMD EPYC).", "r²SCAN and HSE06 single points that test a closed shell against spin-polarised states, in our DFT code, 2 runs (65 atoms): 2,366 to 4,270 s each on 16 vCPUs (AMD EPYC)."]}